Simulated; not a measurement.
{"material": "amorphous Sb₂₁Si₁₅Te₆₄", "nominal_atomic_percent": {"Sb": 21.0, "Si": 15.0, "Te": 64.0}, "how_its_cells_were_made": "A learned potential (a NEP) cooled 6 melts of about 100 atoms (starting temperature 1200 K) at 0.7 K/ps, under 0.3 GPa, and another, PET-MAD, annealed them. VASP, in r²SCAN+rVV10 without spin, then relaxed each glass's atoms and volume at 0 K. The melts were cooled under a load, which was chosen to bring six trial glasses near their measured densities. So fast a quench leaves more disorder than a real glass has, and the composition may really crystallise or unmix.", "cell": "Number 6 of 6. One cell's values scatter about the glass's.", "atoms_in_the_cell": {"Sb": 22, "Si": 15, "Te": 66}, "structure": {"method": "A learned potential's quench, last relaxed in r²SCAN+rVV10 by our DFT code.", "cubic_cell_side_angstrom": 15.435, "positions_angstrom": {"Sb": [[10.62, 12.64, 7.26], [15.22, 8.29, 4.76], [11.93, 4.27, 3.3], [10.08, 1.46, 1.13], [14.8, 6.27, 14.63], [7.88, 4.82, 14.09], [3.82, 5.82, 14.02], [5.88, 8.67, 0.45], [15.18, 2.87, 11.54], [5.64, 14.82, 4.7], [8.42, 5.05, 2.66], [12.4, 13.94, 3.28], [14.17, 0.7, 0.09], [7.17, 5.77, 6.22], [9.03, 1.09, 12.11], [11.14, 13.53, 14.71], [8.94, 5.84, 10.22], [1.52, 11.24, 3.1], [9.29, 12.08, 11.25], [13.41, 0.51, 6.85], [1.1, 11.61, 9.79], [13.07, 8.72, 2.38]], "Si": [[4.48, 14.78, 0.98], [6.35, 9.3, 8.15], [7.73, 9.6, 6.29], [12.62, 9.64, 13.81], [13.4, 10.92, 11.98], [1.64, 6.8, 5.9], [14.97, 3.91, 6.71], [2.66, 1.62, 14.0], [4.93, 2.23, 6.49], [6.21, 3.37, 9.79], [5.05, 10.82, 9.42], [14.6, 5.89, 7.9], [4.7, 12.45, 1.26], [14.42, 12.35, 5.93], [13.67, 7.36, 11.2]], "Te": [[6.46, 1.14, 10.81], [10.17, 4.08, 11.96], [3.23, 3.52, 12.45], [7.03, 8.74, 4.01], [6.06, 0.82, 2.28], [13.73, 3.77, 13.82], [0.38, 1.95, 7.99], [4.53, 15.32, 13.97], [14.5, 9.6, 0.09], [3.24, 0.65, 5.51], [0.28, 11.79, 12.48], [2.4, 8.57, 2.69], [11.63, 1.01, 14.17], [2.62, 11.64, 0.02], [0.53, 7.27, 12.2], [0.97, 10.72, 6.09], [10.69, 14.98, 5.66], [8.16, 12.04, 5.71], [12.1, 13.03, 11.71], [5.58, 4.93, 0.56], [8.34, 9.28, 9.7], [9.72, 14.04, 1.81], [1.36, 4.44, 5.01], [14.25, 6.11, 2.53], [10.47, 10.55, 14.7], [13.79, 13.33, 8.19], [12.51, 3.53, 6.01], [10.33, 8.38, 1.41], [7.73, 7.88, 13.95], [11.75, 1.68, 8.92], [9.3, 10.38, 3.39], [8.88, 13.91, 9.19], [10.37, 6.7, 3.95], [7.06, 0.92, 6.69], [2.07, 14.97, 1.67], [0.88, 0.44, 12.64], [8.37, 13.88, 13.25], [3.75, 8.05, 5.16], [11.9, 7.31, 13.04], [13.28, 0.85, 11.0], [9.69, 8.35, 7.21], [5.19, 7.03, 7.89], [15.21, 14.22, 4.51], [5.31, 4.14, 4.85], [6.29, 5.47, 11.24], [3.06, 9.62, 10.33], [4.47, 12.85, 8.06], [13.3, 9.5, 9.88], [9.33, 2.86, 4.12], [10.18, 4.7, 0.45], [1.97, 2.3, 0.94], [8.19, 3.81, 8.17], [6.43, 10.88, 11.51], [13.03, 1.39, 2.62], [1.81, 5.47, 0.48], [4.12, 12.09, 3.74], [1.41, 6.88, 8.42], [6.78, 11.43, 0.37], [13.86, 13.32, 0.55], [13.08, 5.28, 9.84], [12.44, 11.2, 4.84], [13.22, 7.55, 6.6], [2.8, 13.86, 10.01], [7.82, 1.69, 14.63], [3.62, 9.3, 14.25], [3.98, 3.18, 8.65]]}}, "density": {"method": "The volume that VASP's r²SCAN+rVV10 gave after the learned potential's quench.", "known_error": "It was about 4% under the measured density in 32 chalcogenide glasses and films.", "g_per_cm3": 5.2}, "thermal_conductivity": {"method": "Calculated by the harmonic theory of Allen and Feldman, in r²SCAN+rVV10 without spin, by our plane-wave PAW DFT code. That relaxed the cell's atoms again at its volume, to 0.003 eV/Å, and found its force constants by perturbation theory, at 300 eV and Γ. They were interpolated to 4×4×4 wavevectors, with the long-ranged forces of the Born charges. A mode's diffusivity sums its couplings to the others by the heat flux, and we gave that sum's delta function a Gaussian's standard deviation of 0.29 meV, which is four spacings of the lower half of the modes. The modes have Bose–Einstein statistics, and the structure is frozen at every temperature. Anharmonicity, the long free paths of sound waves, any electrons' heat and a film's interfaces are left out.", "known_error": "It usually reads low, and it failed its check on changes. For about 35 chalcogenide glasses and films at room temperature, it gave a median of about 0.75 of the measured value, and 0.6 to 1.15 for eight in ten. Most bulk selenides read about 0.7, as did Ge₂Sb₂Te₅, the best-measured film, while one laboratory's films and two Te-rich glasses mostly read high. It followed the changes among bulk Ge–Ga–Se glasses, but among like tellurides it did worse than assuming none. Other temperatures are unchecked, and many such glasses soften or crystallise below 600 K.", "at_300_k_w_per_m_k": 0.13, "along_x_y_and_z_at_300_k_w_per_m_k": [0.104, 0.157, 0.13], "by_temperature_w_per_m_k": {"100 K": 0.122, "150 K": 0.127, "200 K": 0.129, "250 K": 0.13, "300 K": 0.13, "400 K": 0.131, "500 K": 0.131, "600 K": 0.131}}, "dielectric_response": {"method": "Perturbation theory in r²SCAN+rVV10 by our DFT code, on one shifted k-point, with the ions' part from the harmonic modes at Γ. One soft mode can dominate that part in a cell.", "known_error": "These weren't checked against measurements, and defect levels in a quenched cell's gap can inflate them. In 99 chalcogenide cells the electronic constant was a median 6% above that of a method in VASP, and the static one 9%. In this cell, the program warned that the k-points may be too few for this response.", "electronic_dielectric_constant": 14.6, "static_dielectric_constant": 30.9, "mean_born_charges_e": {"Sb": 3.34, "Si": 1.74, "Te": -1.51}}, "run_times": ["r²SCAN+rVV10 relaxation, perturbation theory with a field and Allen–Feldman sums in our DFT code (103 atoms): 3,021 s on 16 vCPUs (AMD EPYC)."]}